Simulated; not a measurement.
{"formula": "MgZr2Ni9", "space_group": "P4/mmm", "property": "orbital make-up of the electronic states", "method": {"name": "r²SCAN, with Löwdin's projections of the states", "program": "our DFT code", "known_error": "In our tests on 61 crystals, our DFT code and VASP agreed within 0.05 eV on a centre and 1 point on a share nine times in ten, but another choice of orbitals often changes a share by 10 to 60% of itself, and typically moves a centre by 0.1 eV, or by 0.3 for an early metal's d and 0.7 for a metal's p."}, "notes": ["Our DFT code projects the states on free atoms' orbitals, made orthogonal by Löwdin's method, and our own script averages over energy, so counts and shares are approximate.", "A shell's centre is the mean energy of the middle 80% of its filled states, over all its element's atoms, and its marks are the means around their 10% and 90% points. Its count includes its share of the bonds, so a formally empty shell has one too.", "Energies are from the Fermi level, and states are counted down to −12 eV, or −17 for Zr 4d. A shell may have gaps between its marks, so its centre is a mean and needn't be a level. Weight in a distant band can pull a mark far out, and the centre too.", "Densities of states are of both spins, and are converged to about 5%, except beside narrow peaks and in dips. Those at the Fermi level are averaged over about 0.1 eV, so beside a steep edge they take in its tail.", "The rest of the states lies in shells that aren't named, such as most elements' outer s, or in no orbital, as between the atoms. Most metals' empty p shells aren't projected on, so their neighbours' counts and shares take in part of that weight.", "The remaining notes are on the crystal's structure and ground state.", "r²SCAN can give a metal moments that are too large, or that the real one lacks, and can choose the wrong order."], "caution": "The crystal's structure or ground state is in some doubt; see the notes after the results.", "values": {"filled_shells": {"Zr 4d": {"electrons_per_atom": 3.3, "centre_eV": -3.03, "lower_mark_eV": -4.7, "upper_mark_eV": -1.0}, "Ni 3d": {"electrons_per_atom": 8.9, "centre_eV": -1.88, "lower_mark_eV": -3.4, "upper_mark_eV": -0.7}}, "states_at_the_fermi_level_per_eV_per_atom": 0.39, "mean_states_per_eV_per_atom_in_ranges_from_the_fermi_level": {"−1.5 to 0 eV": 1.9, "−0.3 to 0 eV": 0.69, "0 to 0.3 eV": 0.38, "0 to 1.5 eV": 0.52}, "shares_at_the_fermi_level_percent": {"Ni 3d": 76, "Zr 4d": 8, "the rest": 17}, "states_at_the_fermi_level_per_eV_per_atom_of_its_element": {"Zr 4d": 0.18, "Ni 3d": 0.39}}, "structure": {"cell": {"a": 3.693, "c": 10.951}, "sites": [["Mg", "1a", 0, 0, 0], ["Zr", "2g", 0, 0, 0.3273], ["Ni", "1c", 0.5, 0.5, 0], ["Ni", "2e", 0, 0.5, 0.5], ["Ni", "2h", 0.5, 0.5, 0.3314], ["Ni", "4i", 0, 0.5, 0.1598]], "relaxed_in": "r²SCAN", "starting_structure": "a calculated one from the Alexandria database"}, "ground_state": {"method": "r²SCAN", "program": "our DFT code", "energy_above_hull_meV_per_atom": 50, "magnetic_order": "ferromagnetic", "kind_of_order_is_decided_in_this_method": false}, "notes_on_the_results": {"notes": ["Within 1.5 eV of the Fermi level the density of states, per eV and atom and averaged over about 0.1 eV, is highest (3.04) at the lower end of that range. Within 1.5 eV of the Fermi level it is lowest (0.063) at +0.55 eV.", "The remaining notes are on the crystal's structure and ground state.", "The magnetic order is undecided, since the lowest states are too close to rank with confidence."]}, "run_times": {"this_property": ["Our DFT code, r²SCAN single point with density of states (12 atoms, 400 k-points, 1,944-point k-mesh for the density of states, spin-polarised): 1.9 min on 16 vCPUs (Intel Xeon)."]}}